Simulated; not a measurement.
{"formula": "PdSi2", "space_group": "Cmce", "property": "surface energy and work function", "of": {"face": "(0 0 1)", "terminations": ["2 Si, with Si at 0.59 Å beneath it as cut", "Si, with 2 Pd at 0.85 Å beneath it as cut"]}, "method": {"name": "r²SCAN on a slab", "program": "dft", "known_error": "In our r²SCAN tests, work functions were 0.2 eV too low on average and up to 0.7 (37 faces of 16 crystals), and five elements' mean surface energies within 21% of measurement; compounds' are untested."}, "notes": ["The surface stress is rough: in our test on one face of a metal, it went from 0.8 to 1.9 N/m with the mesh and the thickness.", "The cut breaks 24.9 Pd–Si (2.47 to 2.58 Å) bonds per nm², for the two new faces together.", "The slab's two sides differ, so its energy and stress are their means, and any pair of numbers is in the order of the terminations.", "The slab is bare and stoichiometric. A learned potential (PET-OMat) chose its cut and starting positions, from which r²SCAN relaxed it, with its middle held. A reconstruction may have been missed, and no other thickness was tried."], "caution": "Some of these results are doubtful; see the notes after them.", "values": {"mean_surface_energy_J_per_m2": 0.97, "work_function_eV": [4.73, 4.76], "mean_tensile_surface_stress_averaged_over_directions_N_per_m": 0.6, "outer_atoms_move_out_from_slab_middle_A": [{"Si": -0.16}, {"Si": -0.22}]}, "structure": {"cell": {"a": 11.125, "b": 5.776, "c": 5.762}, "sites": [["Pd", "8d", 0.1207, 0, 0], ["Si", "8e", 0.25, 0.2428, 0.25], ["Si", "8f", 0, 0.1469, 0.3523]], "relaxed_in": "r²SCAN", "starting_structure": "a guess, made by putting other elements into a known structure and scaling its cell", "slab": {"atoms": 24, "thickness_A": 11.5, "surface_cell": {"a": 5.78, "b": 6.27, "gamma": 117.4}}}, "ground_state": {"method": "r²SCAN", "program": "dft", "energy_above_hull_meV_per_atom": 222, "magnetic_order": "none"}, "notes_on_the_results": {"notes": ["Another cut of this face, which the learned potential puts about as low or lower, wasn't calculated to the end or failed a check."]}, "run_times": {"this_property": ["The learned potential PET-OMat, first guess at the structure, which DFT may not use (12 atoms): 10 s on 4 vCPUs (AMD EPYC).", "The learned potential PET-OMat, screening and relaxations of candidate slabs, 4 runs (at most 112 atoms): from 72 s (1 face) to 13 min (14 faces) on 16 vCPUs (AMD EPYC), summing to 19 min.", "r²SCAN relaxation in a fixed cell, 6 runs (cell with vacuum): from 25 s (24 atoms, 49 k-points, 5 steps) to 98 s (48 atoms, 28 k-points, 9 steps) on 16 vCPUs (AMD EPYC), summing to 4.3 min.", "r²SCAN single point, 10 runs: from 17 s (12 atoms, 1,200 k-points) to 63 s (36 atoms, 90 k-points, cell with vacuum) on 16 vCPUs (AMD EPYC), summing to 5.5 min.", "Together these used 7.7 vCPU-hours.", "These runs were for 6 cuts of its faces together."]}}